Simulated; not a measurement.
{"formula": "K6Pb2O5", "space_group": "P-1", "property": "surface energy and band edges", "of": {"face": "(1 2 -2)", "termination": "O, with K6Pb2O4 at 0.20 Å beneath it as cut"}, "method": {"name": "r²SCAN on a slab, with HSE06 for the band edges that are marked so", "program": "dft", "known_error": "In our tests on ten faces, ionisation energies were on average 0.4 eV off in HSE06 and 0.8 in r²SCAN, and up to 1.1 and 1.7 too low (MgO), and seven faces' affinities 0.3 and 0.4 eV off on average, and up to 0.9 and 1.2; the surface energy is untested."}, "notes": ["The band edges are the crystal's own, and leave out the face's states in the gap.", "The cut breaks 7.1 K–O (2.58 to 3.04 Å) and 1.8 Pb–O (2.15 to 2.27 Å) bonds per nm², for the two new faces together.", "The slab is bare and stoichiometric. A learned potential (PET-OMat) chose its cut and starting positions, from which r²SCAN relaxed it, with its middle held. A reconstruction may have been missed.", "The remaining notes are on the crystal's structure and ground state.", "The gap in r²SCAN is typically 20 to 30% too narrow, by our tests."], "values": {"surface_energy_J_per_m2": 0.4, "ionisation_energy_eV": 3.33, "electron_affinity_eV": 0.8, "ionisation_energy_hse06_eV": 3.68, "electron_affinity_hse06_eV": 0.6, "gap_at_face_eV": 0.5, "filled_surface_states_above_valence_top_eV": 0.81, "empty_surface_states_below_conduction_bottom_eV": 1.21, "tensile_surface_stress_averaged_over_directions_N_per_m": 0.4, "outer_atoms_move_out_from_slab_middle_A": {"O": -0.29}}, "structure": {"cell": {"a": 6.408, "b": 7.6, "c": 12.455, "alpha": 78.82, "beta": 84.11, "gamma": 87.73}, "sites": [["K", "2i", 0.0678, 0.3928, 0.1349], ["K", "2i", 0.0906, 0.8672, 0.1246], ["K", "2i", 0.185, 0.0507, 0.3771], ["K", "2i", 0.1958, 0.5122, 0.378], ["K", "2i", 0.2771, 0.7005, 0.6254], ["K", "2i", 0.4198, 0.407, 0.8835], ["Pb", "2i", 0.2569, 0.2103, 0.6363], ["Pb", "2i", 0.4116, 0.8704, 0.8543], ["O", "2i", 0.0147, 0.242, 0.5265], ["O", "2i", 0.1173, 0.3827, 0.743], ["O", "2i", 0.1467, 0.9483, 0.7446], ["O", "2i", 0.245, 0.6735, 0.9777], ["O", "2i", 0.4212, 0.3067, 0.2422]], "relaxed_in": "r²SCAN", "starting_structure": "a calculated one from the Materials Project", "slab": {"atoms": 156, "thickness_A": 15.8, "surface_cell": {"a": 14.64, "b": 15.8, "gamma": 76.0}}}, "ground_state": {"method": "r²SCAN", "program": "dft", "energy_above_hull_meV_per_atom": 0, "magnetic_order": "none"}, "notes_on_the_results": {"notes": ["The values leave out spin–orbit coupling, which takes the crystal's gap from 2.53 to 2.53 eV, and can move both band edges."]}, "run_times": {"this_property": ["The learned potential PET-OMat, first guess at the structure, which DFT may not use (26 atoms): 11 s on 4 vCPUs (AMD EPYC).", "The learned potential PET-OMat, screening and relaxations of candidate slabs, 4 runs: from 3.1 min (at most 128 atoms, 1 face) to 13 min (at most 128 atoms, 18 faces) on 16 vCPUs, summing to 29 min.", "r²SCAN relaxation in a fixed cell, 11 runs (cell with vacuum): from 46 s (52 atoms, 6 k-points, 5 steps) to 9.6 min (156 atoms, 10 k-points, 6 steps) on 16 vCPUs (Intel Xeon), summing to 36 min.", "r²SCAN single point, 19 runs: from 14 s (52 atoms, 2 k-points, cell with vacuum) to 8.0 min (156 atoms, 16 k-points, cell with vacuum) on 16 vCPUs (Intel Xeon), summing to 40 min.", "r²SCAN single point with band energies, 7 runs: from 12 s (26 atoms, 18 k-points, bands at 1 k-point) to 14 min (156 atoms, 16 k-points, bands at 11 k-points, cell with vacuum) on 16 vCPUs (Intel Xeon), summing to 35 min.", "HSE06 single point with band energies (26 atoms, 18 k-points, bands at 4 k-points): 38 s on 32 vCPUs (AMD EPYC).", "HSE06 single point, 5 runs (cell with vacuum): from 47 s (52 atoms, 2 k-points) to 17 min (104 atoms, 4 k-points) on 16 vCPUs (Intel Xeon), summing to 47 min.", "Together these used 50 vCPU-hours.", "These runs were for 5 cuts of its faces together."]}}